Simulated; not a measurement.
{"formula": "Sr2Rh2Al", "space_group": "Immm", "property": "plasma frequency and Fermi velocity", "method": {"name": "r²SCAN", "program": "The DFT code and BoltzTraP2 26.3.1", "known_error": "In our tests on 28 metals, its plasma frequencies missed the measured ones by 13% in the median and were mostly too high, most of all in the magnets Fe and FeSn, at 1.7 and 2.6 times the measured."}, "notes": ["BoltzTraP2 interpolated the bands from 298 irreducible k-points. The sums over the Fermi surface are at 300 K, without spin–orbit coupling. The plasma frequency is Drude's, unscreened. All electrons are taken to have one mean free path λ, which isn't calculated. Correlations that make electrons heavier are left out."], "structure": {"cell": {"a": 3.986, "b": 6.09, "c": 9.518}, "sites": [["Sr", "4i", 0, 0, 0.3045], ["Rh", "4g", 0, 0.242, 0], ["Al", "2b", 0, 0.5, 0.5]], "relaxed_in": "r²SCAN", "starting_structure": "a calculated one from the Alexandria database"}, "values": {"plasma_frequency_eV": 4.45, "rms_fermi_velocity_1e5_m_per_s": 6.03, "resistivity_times_mean_free_path_1e-16_ohm_m2": 16.0, "lowest_plasma_frequency_eV": 3.26, "highest_plasma_frequency_eV": 5.62, "resistivity_times_mean_free_path_along_best_axis_1e-16_ohm_m2": 11.0, "resistivity_times_mean_free_path_along_worst_axis_1e-16_ohm_m2": 27.0}, "ground_state": {"method": "r²SCAN", "program": "dft", "energy_above_hull_meV_per_atom": 59, "magnetic_order": "none"}, "notes_on_the_results": {"notes": ["The plasma frequency is 5.62 eV along a, 4.15 along b and 3.26 along c, with a root mean square of 4.45. On their own k-mesh, these sums have 0.48 states per eV and atom at the Fermi level.", "The resistivity times λ is 11.0 × 10⁻¹⁶ Ω m² along a, 16.8 along b and 27.0 along c, with a harmonic mean of 16.0."]}, "run_times": {"this_property": ["r²SCAN single point with band energies, 3 runs (5 atoms, 384 k-points): from 31 s (bands at 112 k-points) to 47 s (bands at 298 k-points) on 4 vCPUs (Intel Xeon), summing to 2.0 min.", "BoltzTraP2, band interpolation and Boltzmann transport, 2 runs (5 atoms, 3 bands): 8 s (112 irreducible k-points) and 9 s (298 irreducible k-points) on 4 vCPUs (AMD EPYC).", "Together these used 9.1 vCPU-minutes."]}}